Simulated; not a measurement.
{"formula": "Ag3TiF7", "space_group": "R3m", "property": "refractive index and optical absorption", "method": {"name": "r²SCAN by independent particles, moved to HSE06's gap, without excitons, local fields, phonons or spin–orbit coupling", "program": "dft", "known_error": "In our tests on 54 crystals with direct gaps over 1.2 eV, it missed the refractive index measured below the gap by 3% on average, while Abbe numbers were about a quarter too high, and absorption near the edge was often only half the measured."}, "notes": ["The onsets share the error of HSE06's gap. In our tests on nine compounds of Cu with an early transition metal, HSE06 was usually too wide, by 0.3 eV on average, and in two such oxides of Ag it was within 0.25.", "The remaining notes are on the crystal's structure and ground state.", "r²SCAN puts Cu's and Ag's filled d levels too high, so such a compound's gap is typically 1 to 2 eV too narrow, and can close."], "caution": "Some of these results are doubtful; see the notes after them.", "structure": {"cell": {"a": 7.198, "c": 9.718}, "sites": [["Ag", "9b", 0.1387, 0.8613, 0], ["Ti", "3a", 0, 0, 0.6222], ["F", "3a", 0, 0, 0.4251], ["F", "9b", 0.1188, 0.8812, 0.7574], ["F", "9b", 0.1834, 0.8166, 0.2424]], "relaxed_in": "r²SCAN", "starting_structure": "a calculated one from the Alexandria database"}, "values": {"refractive_index_at_long_wavelengths": 1.81, "electronic_permittivity": 3.27, "refractive_index_at_589_nm": 1.85, "refractive_index_at_589_nm_by_polarisation": {"across c": 1.87, "along c": 1.82}, "birefringence_at_long_wavelengths": 0.038, "birefringence_at_589_nm": 0.05, "abbe_number": 22, "onset_of_direct_absorption_at_1_per_μm_eV": 3.58, "onset_above_band_gap_eV": 0.2, "onset_of_direct_absorption_at_10_per_μm_eV": 4.19, "direct_absorption_at_589_nm_per_μm": 0, "efficiency_of_an_ideal_solar_cell_0.5_μm_thick_by_direct_absorption_percent": 1.0}, "ground_state": {"method": "r²SCAN", "program": "dft", "energy_above_hull_meV_per_atom": 31, "magnetic_order": "none"}, "notes_on_the_results": {"notes": ["Every transition is moved up by 1.41 eV, which makes the least direct gap 3.47 eV, as in HSE06. The band gap in HSE06 is 3.38 eV, and without phonons nothing is absorbed between the two.", "The transition across r²SCAN's least direct gap, at Γ, is weak: its Kane energy 2|p|²/m is 0.12 eV, as a mean over polarisations (0.12 across c and 0.14 along c). That is summed over the 3 transitions within about 0.03 eV of the lowest. The first transition at that point whose mean Kane energy is 1 eV or more lies 2.63 eV higher.", "Some polarisation reaches 1 per μm at 3.56 eV, and at 3.66 eV all of them do, a spread of 0.10 eV. By axis, it is first reached at 3.56 eV across c and 3.66 eV along c.", "Up to 10 eV, the mean ε₂, smoothed by 0.1 eV, has peaks of 2.1 at 5.2 eV, 2.1 at 6.1 eV, 2.5 at 8.5 eV and 4.0 at 9.9 eV.", "Spin–orbit coupling, which is left out, narrows the band gap by 0.07 eV, and may move the onsets by as much."]}, "run_times": {"this_property": ["HSE06 single point with band energies (11 atoms, 80 k-points, bands at 2 k-points): 31 s on 16 vCPUs (AMD EPYC).", "r²SCAN single point with independent-particle optics, 2 runs (11 atoms, 112 k-points): 14 s (1 k-point for the optics, 22 empty bands) and 3.4 min (38 empty bands, k·p interpolation between the k-points) on 4 vCPUs (AMD EPYC).", "Together these used 23 vCPU-minutes."]}}